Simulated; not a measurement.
{"material": "amorphous SiO₂/largely crystalline HfO₂ with an oxide layer of 75% Te and 25% Sr", "family": "dipole layers between amorphous silica and largely crystalline hafnia", "design": {"dopant": "Sr", "codopant": "Te", "share": 75}, "added_cations_1e14_per_cm2": {"Sr": 1.81, "Te": 5.44}, "method": "Learned potentials made this structure. NEP89 quenched the two films, and PET-MAD relaxed them, and then, with every mass set to 25 u, melted the middle of the stack at 5000 K, held it at 3200 K for 4.5 ps, cooled it to 1400 K in 9 ps and then to 100 K, and relaxed it. r²SCAN at 500 eV (PAW, Γ point, dipole correction) then relaxed it for up to 12 steps, towards 0.12 eV/Å. Atoms tagged 0 stayed where the potentials put them, and those tagged 2 moved as one body. The undoped stacks' and crystalline oxides' values were calculated beforehand in the DFT code, with the same PAW files. A threshold shift is the vacuum step of a blank, which is the same stack with a layer of HfO₂, less this stack's.", "check_against_measurements": "This method missed its check: for six elements, differences between mean shifts were 0.32 V off, where 0.25 was allowed and predicting no change gives 0.44. That supports a large change's direction, and not its size. The other quantities are unchecked. Measured with Sr alone, in other stacks: the most negative of five caps of unknown dose (Kirsch et al., Applied Physics Letters, 2008), whose shifts were 0.25 to 0.6 V in size (Sivasubramani et al., VLSI Symposium 2007). No measured shift was compared for Te.", "limits": "There is no silicon channel, gate metal or fixed charge, and the layer was put at the interface by hand. The potentials have no explicit long-range electrostatics. PET-MAD's energies favour large dipoles more than r²SCAN's do, so it probably exaggerates differences between layers. The slab's free faces can set its gap. The melt's height is fixed by an assumed volume for each oxide, which the added thickness mostly repeats.", "note": "This is one small glass. Its step scatters from glass to glass by 0.6 to 1.2 V, depending on the layer, so only the mean of many is a prediction. A state's shares are as the DFT code divides it among the atoms, and another division would give other shares.", "zero_of_the_shifts": "The blank only adds HfO₂ to HfO₂, which should shift nothing, yet its vacuum step lies 0.26 ± 0.05 V from that of the stack with no layer, for an unknown cause. So the zero of these shifts is unsure by about that much, and those from the blank were mostly more negative than the measured ones.", "threshold_shift_of_all_cells_V": {"mean": -0.873, "standard_error": 0.079, "cells": 127, "mean_from_the_stack_with_no_layer": -0.61}, "r2SCAN": {"vacuum_step_hafnia_less_silica_eV": -1.177, "slab_gap_eV": 3.562, "highest_filled_state_shares": {"Si": 0.02, "O": 0.76, "Hf": 0.01, "Te": 0.21, "Sr": 0.0}, "lowest_empty_state_shares": {"Si": 0.01, "O": 0.47, "Hf": 0.02, "Te": 0.49, "Sr": 0.01}, "threshold_shift_V": -0.664, "largest_force_left_eV_per_angstrom": 0.334, "dopants": {"Sr": {"effective_coordination_number": 4.72, "oxygen_bond_angstrom": 2.5, "share_of_its_oxygens_on_Si": 0.6, "share_of_its_oxygens_on_Hf": 0.2}, "Te": {"effective_coordination_number": 3.37, "oxygen_bond_angstrom": 1.934, "share_of_its_oxygens_on_Si": 0.39, "share_of_its_oxygens_on_Hf": 0.39}}, "Si_O_Si_bridges": 43, "oxygens_on_one_Si": 10, "O_O_bonds": 0}, "structure_from_the_learned_potentials": {"cell_angstrom": [10.5, 10.5, 30.0], "elements": "Si O O O O Si Si O O O Si O Si O O Si Si O Si Si O O O O O O O Si O O Si O O O O O O O Si O Si Si O O Si O Si O O O O Si O O O O Si O O O Si O O Si O O Si O O Si Si Si O O O O Hf O O Hf Hf O O O O O Hf O O O O O Hf O O O Hf O O O O O O Hf O O Hf Hf Hf O O O O O Hf O O Hf Hf Hf O O Hf O O Hf O O O O Hf Hf O O Hf O Hf O Hf Hf O Hf Hf O O O Te Te Te O Sr Te O O O O O O O O O Te O Te Sr O", "tags": "1111101001001000110101010100110100111100100110101001001000011110010110111121112112111211121211222122111121221212211111122222212121221122221222221111111111111111111111", "positions_angstrom": [[0.033, 4.313, 10.812], [10.078, 7.515, 13.094], [0.683, 9.379, 11.956], [0.915, 2.448, 14.54], [8.733, 7.858, 15.645], [1.683, 9.349, 5.985], [9.244, 6.75, 9.737], [3.358, 4.165, 8.581], [4.925, 0.256, 5.742], [8.493, 7.79, 10.769], [9.61, 0.079, 6.169], [5.833, 0.377, 8.209], [5.047, 2.136, 10.92], [0.012, 7.313, 8.861], [5.95, 8.423, 5.413], [5.747, 9.278, 8.479], [8.052, 2.32, 10.051], [1.586, 1.33, 12.153], [7.364, 8.308, 6.257], [8.3, 0.628, 12.494], [2.105, 6.207, 7.828], [8.754, 5.33, 15.124], [8.967, 1.576, 5.991], [0.487, 3.717, 12.273], [4.511, 8.769, 7.534], [5.467, 8.932, 10.029], [7.072, 8.589, 7.841], [4.584, 9.181, 5.94], [9.329, 3.261, 10.42], [3.804, 8.449, 15.009], [1.116, 0.447, 8.29], [7.016, 1.051, 13.395], [8.209, 4.13, 6.681], [3.106, 8.949, 5.262], [2.22, 7.608, 13.134], [3.103, 9.842, 11.094], [8.187, 0.952, 10.913], [8.382, 9.536, 12.704], [8.014, 2.541, 6.913], [8.266, 6.064, 8.582], [7.921, 6.68, 14.884], [0.682, 6.831, 7.457], [0.907, 7.991, 6.378], [9.573, 1.481, 13.038], [8.686, 7.974, 12.402], [1.533, 2.036, 8.275], [0.503, 2.241, 12.956], [8.243, 2.182, 8.485], [1.308, 4.703, 9.905], [2.145, 10.183, 7.297], [6.48, 2.259, 6.506], [1.636, 10.451, 11.28], [10.131, 0.107, 7.727], [10.202, 5.732, 6.801], [4.629, 0.478, 14.933], [7.892, 6.78, 6.088], [8.597, 5.654, 7.032], [3.987, 2.076, 7.315], [8.492, 9.428, 5.85], [9.68, 5.685, 10.875], [3.754, 7.706, 13.581], [3.612, 6.241, 10.164], [6.479, 2.77, 10.279], [5.31, 1.259, 6.947], [0.48, 10.253, 5.291], [3.788, 1.99, 9.877], [3.064, 2.584, 8.513], [1.034, 0.08, 9.819], [4.756, 8.476, 12.497], [2.675, 5.5, 9.148], [4.666, 9.6, 11.286], [0.853, 8.518, 13.329], [1.958, 0.379, 19.0], [3.708, 2.925, 20.936], [1.964, 9.35, 22.924], [7.221, 2.78, 20.738], [7.109, 9.522, 19.459], [6.404, 6.678, 15.578], [8.962, 9.35, 22.923], [3.756, 9.769, 19.218], [1.797, 6.725, 20.603], [3.714, 9.024, 24.737], [2.983, 2.936, 16.184], [4.041, 9.697, 17.201], [0.287, 0.257, 21.057], [1.959, 1.377, 22.723], [0.198, 4.106, 19.13], [0.179, 5.412, 21.038], [3.704, 5.735, 20.986], [5.463, 4.098, 22.923], [8.926, 2.928, 18.892], [8.964, 4.102, 22.926], [5.635, 6.73, 20.632], [5.289, 0.592, 11.472], [3.712, 1.331, 24.677], [0.212, 6.583, 24.688], [3.714, 10.463, 23.206], [8.986, 5.435, 19.019], [7.213, 6.582, 24.682], [1.964, 4.102, 22.921], [7.371, 7.934, 20.706], [7.205, 0.269, 21.109], [3.684, 0.302, 21.035], [5.458, 1.747, 20.625], [0.216, 3.772, 24.736], [0.35, 3.864, 17.024], [5.463, 7.878, 24.313], [0.212, 10.465, 23.207], [7.205, 4.161, 19.164], [7.212, 3.772, 24.738], [5.35, 3.082, 19.019], [0.212, 9.026, 24.736], [8.961, 1.378, 22.726], [1.887, 5.515, 19.056], [3.708, 4.265, 19.383], [5.523, 5.532, 19.092], [6.906, 9.39, 17.421], [8.947, 1.641, 20.556], [8.973, 6.698, 20.542], [8.962, 7.878, 24.314], [8.964, 6.629, 22.729], [3.714, 6.582, 24.685], [5.462, 2.626, 24.312], [5.46, 1.377, 22.726], [0.212, 1.332, 24.679], [1.972, 1.702, 20.59], [7.211, 9.023, 24.737], [0.065, 7.935, 20.652], [5.461, 6.625, 22.729], [8.96, 0.144, 19.197], [8.963, 2.627, 24.312], [1.962, 7.879, 24.317], [7.259, 5.41, 21.029], [2.293, 8.399, 19.633], [0.213, 5.217, 23.214], [5.464, 9.348, 22.921], [3.714, 5.216, 23.212], [7.214, 1.331, 24.684], [0.342, 9.51, 19.398], [7.214, 5.214, 23.211], [1.962, 6.629, 22.732], [1.963, 2.627, 24.309], [7.214, 10.465, 23.21], [3.713, 3.773, 24.737], [7.022, 3.742, 14.135], [4.368, 6.179, 13.768], [5.315, 9.418, 15.831], [1.594, 3.992, 15.622], [8.956, 9.317, 16.875], [6.719, 1.936, 15.898], [5.335, 5.475, 11.51], [5.702, 2.129, 14.288], [7.051, 4.338, 17.05], [0.191, 2.759, 20.703], [5.148, 8.39, 19.679], [0.388, 9.416, 17.366], [0.865, 9.446, 14.589], [7.625, 7.055, 13.288], [8.913, 8.303, 18.557], [2.075, 3.061, 19.042], [5.528, 0.384, 19.174], [8.124, 3.507, 15.729], [3.842, 5.875, 16.771], [5.034, 5.302, 15.537], [2.045, 0.324, 16.044], [4.773, 3.177, 12.099]]}, "structure_after_r2SCAN": {"cell_angstrom": [10.5, 10.5, 30.0], "elements": "Si O O O O Si Si O O O Si O Si O O Si Si O Si Si O O O O O O O Si O O Si O O O O O O O Si O Si Si O O Si O Si O O O O Si O O O O Si O O O Si O O Si O O Si O O Si Si Si O O O O Hf O O Hf Hf O O O O O Hf O O O O O Hf O O O Hf O O O O O O Hf O O Hf Hf Hf O O O O O Hf O O Hf Hf Hf O O Hf O O Hf O O O O Hf Hf O O Hf O Hf O Hf Hf O Hf Hf O O O Te Te Te O Sr Te O O O O O O O O O Te O Te Sr O", "tags": "1111101001001000110101010100110100111100100110101001001000011110010110111121112112111211121211222122111121221212211111122222212121221122221222221111111111111111111111", "positions_angstrom": [[0.033, 4.358, 10.778], [10.206, 7.524, 12.941], [0.89, 9.53, 12.113], [1.124, 2.538, 14.438], [8.929, 8.088, 15.558], [1.683, 9.349, 5.985], [9.24, 6.765, 9.714], [3.358, 4.165, 8.581], [4.925, 0.256, 5.742], [8.54, 7.867, 10.702], [9.61, 0.079, 6.169], [5.833, 0.377, 8.209], [5.047, 2.193, 10.933], [0.012, 7.313, 8.861], [5.95, 8.423, 5.413], [5.747, 9.278, 8.479], [8.077, 2.341, 10.046], [1.819, 1.426, 12.07], [7.364, 8.308, 6.257], [8.52, 0.678, 12.428], [2.105, 6.207, 7.828], [9.081, 5.581, 14.994], [8.967, 1.576, 5.991], [0.583, 3.787, 12.209], [4.511, 8.769, 7.534], [5.549, 8.968, 10.045], [7.072, 8.589, 7.841], [4.584, 9.181, 5.94], [9.342, 3.296, 10.411], [3.897, 8.819, 14.97], [1.116, 0.447, 8.29], [7.299, 1.162, 13.358], [8.209, 4.13, 6.681], [3.106, 8.949, 5.262], [2.315, 7.668, 13.282], [3.198, 9.856, 10.96], [8.305, 0.959, 10.86], [8.591, 9.597, 12.668], [8.014, 2.541, 6.913], [8.266, 6.064, 8.582], [8.166, 6.885, 14.813], [0.682, 6.831, 7.457], [0.907, 7.991, 6.378], [9.826, 1.486, 12.937], [8.801, 8.039, 12.313], [1.533, 2.036, 8.275], [0.703, 2.315, 12.862], [8.243, 2.182, 8.485], [1.284, 4.74, 9.848], [2.145, 10.183, 7.297], [6.48, 2.259, 6.506], [1.775, 10.51, 11.24], [10.131, 0.107, 7.727], [10.202, 5.732, 6.801], [5.182, 0.621, 14.86], [7.892, 6.78, 6.088], [8.597, 5.654, 7.032], [3.987, 2.076, 7.315], [8.492, 9.428, 5.85], [9.66, 5.715, 10.869], [3.865, 7.857, 13.703], [3.59, 6.27, 10.158], [6.515, 2.76, 10.318], [5.31, 1.259, 6.947], [0.48, 10.253, 5.291], [3.81, 1.987, 9.864], [3.064, 2.584, 8.513], [1.043, 0.067, 9.828], [4.799, 8.523, 12.486], [2.675, 5.5, 9.148], [4.743, 9.649, 11.289], [0.921, 8.523, 13.382], [2.421, 1.22, 18.751], [4.165, 3.78, 20.656], [2.427, 10.24, 22.651], [7.698, 3.621, 20.502], [7.563, 10.346, 19.106], [6.66, 6.841, 15.524], [9.426, 10.24, 22.65], [4.22, 10.618, 19.019], [2.233, 7.548, 20.335], [4.178, 9.914, 24.464], [3.3, 2.931, 15.916], [4.37, 10.079, 17.087], [0.738, 1.14, 20.813], [2.423, 2.267, 22.45], [0.664, 4.894, 18.79], [0.616, 6.276, 20.784], [4.168, 6.611, 20.661], [5.926, 4.988, 22.65], [9.347, 3.687, 18.591], [9.427, 4.992, 22.653], [6.119, 7.59, 20.359], [5.308, 0.657, 11.534], [4.176, 2.221, 24.404], [0.675, 7.473, 24.414], [4.178, 11.353, 22.933], [9.457, 6.202, 18.717], [7.677, 7.472, 24.409], [2.428, 4.992, 22.648], [7.85, 8.798, 20.412], [7.659, 1.103, 20.792], [4.156, 1.188, 20.796], [5.907, 2.598, 20.356], [0.679, 4.662, 24.463], [0.833, 4.336, 16.74], [5.926, 8.768, 24.04], [0.676, 11.355, 22.934], [7.675, 4.961, 18.95], [7.675, 4.662, 24.465], [5.818, 3.952, 18.808], [0.676, 9.916, 24.463], [9.424, 2.268, 22.453], [2.26, 6.381, 18.757], [4.178, 5.166, 19.029], [6.092, 6.427, 18.795], [7.166, 10.156, 17.049], [9.404, 2.43, 20.261], [9.422, 7.525, 20.224], [9.426, 8.768, 24.04], [9.428, 7.519, 22.456], [4.178, 7.472, 24.412], [5.926, 3.516, 24.039], [5.924, 2.267, 22.453], [0.676, 2.222, 24.406], [2.465, 2.603, 20.322], [7.675, 9.913, 24.464], [0.49, 8.781, 20.326], [5.924, 7.515, 22.456], [9.459, 0.872, 18.932], [9.426, 3.517, 24.039], [2.426, 8.769, 24.044], [7.741, 6.265, 20.77], [2.772, 9.281, 19.53], [0.677, 6.107, 22.941], [5.927, 10.238, 22.648], [4.177, 6.106, 22.938], [7.677, 2.221, 24.41], [0.872, 10.388, 19.196], [7.677, 6.104, 22.938], [2.425, 7.519, 22.459], [2.427, 3.517, 24.036], [7.678, 11.355, 22.936], [4.176, 4.663, 24.464], [7.464, 3.88, 13.983], [4.506, 6.347, 13.956], [5.716, 9.573, 15.866], [2.026, 4.092, 15.323], [9.555, 9.666, 16.466], [7.104, 2.262, 15.864], [5.267, 5.586, 11.57], [6.086, 2.296, 14.269], [7.347, 4.72, 16.811], [0.646, 3.609, 20.371], [5.627, 9.268, 19.474], [0.839, 9.897, 17.217], [0.7, 9.351, 14.736], [7.744, 7.19, 13.236], [9.124, 8.945, 18.194], [2.568, 3.925, 18.753], [5.96, 1.244, 18.868], [8.502, 3.775, 15.612], [4.273, 5.78, 16.896], [5.448, 5.38, 15.552], [2.499, 0.386, 15.627], [4.727, 3.293, 12.034]]}, "run_times": ["melt and quench of 2 cells with the learned potential PET-MAD, 64 runs (166 atoms): 2,461 to 4,590 s each on 4 vCPUs (AMD EPYC, Intel Xeon).", "r²SCAN relaxation, 128 runs (166 atoms): 135 to 1,340 s each on 16 vCPUs (AMD EPYC, Intel Xeon).", "HSE06 single point, 3 runs (166 atoms): 553 to 999 s each on 16 vCPUs (AMD EPYC, Intel Xeon)."]}